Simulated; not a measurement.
{"formula": "TcI3Cl", "space_group": "C2/m", "property": "orbital make-up of the electronic states", "method": {"name": "r²SCAN+rVV10, with Löwdin's projections of the states", "program": "our DFT code", "known_error": "In our tests on 61 crystals, our DFT code and VASP agreed within 0.05 eV on a centre and 1 point on a share nine times in ten, but another choice of orbitals often changes a share by 10 to 60% of itself, and typically moves a centre by 0.1 eV, or by 0.3 for an early metal's d and 0.7 for a metal's p."}, "notes": ["Our DFT code projects the states on free atoms' orbitals, made orthogonal by Löwdin's method, and our own script averages over energy, so counts and shares are approximate.", "A shell's centre is the mean energy of the middle 80% of its filled states, over all its element's atoms, and its marks are the means around their 10% and 90% points. Its count includes its share of the bonds, so a formally empty shell has one too.", "Energies are from the valence-band top, and states are counted down to −12 eV, or −17 for I 5p and Cl 3p. A shell may have gaps between its marks, so its centre is a mean and needn't be a level. Weight in a distant band can pull a mark far out, and the centre too.", "The shares of the highest filled and the lowest empty state are means over any states that are degenerate with them. Those within 0.3 eV can differ, since a flatter band nearby can outweigh that state.", "The rest of the states lies in shells that aren't named, such as most elements' outer s, or in no orbital, as between the atoms. Most metals' empty p shells aren't projected on, so their neighbours' counts and shares take in part of that weight.", "These states are calculated without spin–orbit coupling, which would split I 5p.", "The remaining notes are on the crystal's structure and ground state.", "Without a U, the gap in r²SCAN+rVV10 of a compound with moments on an open d shell can be several times too narrow.", "With spin–orbit coupling a gap in r²SCAN+rVV10 is usually too narrow, so it needn't be nearer the real one than the gap without.", "r²SCAN+rVV10 can choose the wrong magnetic order, or give one to a crystal that really has none."], "caution": "The crystal's structure or ground state is in some doubt; see the notes after the results.", "values": {"filled_shells": {"Tc 4d": {"electrons_per_atom": 5.6, "centre_eV": -3.06, "lower_mark_eV": -4.5, "upper_mark_eV": -0.8}, "I 5p": {"electrons_per_atom": 5.1, "centre_eV": -2.27, "lower_mark_eV": -4.4, "upper_mark_eV": -0.4}, "Cl 3p": {"electrons_per_atom": 5.4, "centre_eV": -2.64, "lower_mark_eV": -4.4, "upper_mark_eV": -0.9}}, "shares_within_0.3_eV_of_the_valence_band_top_percent": {"I 5p": 78, "Tc 4d": 12, "Cl 3p": 10, "the rest": 1}, "shares_within_0.3_eV_of_the_conduction_band_bottom_percent": {"Tc 4d": 79, "I 5p": 16, "Cl 3p": 1, "the rest": 3}, "shares_of_the_highest_filled_state_percent": {"I 5p": 88, "Cl 3p": 11}, "shares_of_the_lowest_empty_state_percent": {"Tc 4d": 75, "I 5p": 20, "Cl 3p": 1, "the rest": 3}}, "structure": {"cell": {"a": 8.5, "b": 9.928, "c": 7.684, "beta": 91.99}, "sites": [["Tc", "4i", 0.0028, 0, 0.2394], ["I", "4g", 0, 0.2054, 0], ["I", "4h", 0, 0.1915, 0.5], ["I", "4i", 0.3171, 0, 0.2568], ["Cl", "4i", 0.2713, 0, 0.7679]], "relaxed_in": "r²SCAN+rVV10", "starting_structure": "a calculated one from the Alexandria database"}, "ground_state": {"method": "r²SCAN+rVV10", "program": "our DFT code", "energy_above_hull_meV_per_atom": 37, "magnetic_order": "antiferromagnetic"}, "notes_on_the_results": {"notes": ["The remaining notes are on the crystal's structure and ground state.", "The crystal's relaxation began in space group Cmcm with 10 atoms in the primitive cell, and didn't keep that symmetry.", "The ground state's band edges weren't searched for again with spin–orbit coupling, so its gap with that may be too wide."]}, "run_times": {"this_property": ["Our DFT code, r²SCAN+rVV10 single point with density of states (20 atoms, 4×4×4 k-mesh, 8×8×8 k-mesh for the density of states, spin-polarised): 11 min on 16 vCPUs (Intel Xeon)."]}}